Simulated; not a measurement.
{"formula": "Sr2LuBiO6", "space_group": "P2_1/c", "property": "effective masses", "method": {"name": "r²SCAN without spin–orbit coupling or phonons, as the bare bands' conductivity masses, averaged over each edge's carriers at 300 K", "program": "The DFT code and BoltzTraP2 26.3.1", "known_error": "In our tests against HSE06 with spin–orbit coupling, r²SCAN's mean masses were 8% off for the electrons of 12 semiconductors and 13% off for the holes of nine, which were mostly too light."}, "notes": ["A carrier's mass is the harmonic mean over directions.", "The distance to the next band is the least at one k-point, among the states within 0.1 eV of the edge.", "r²SCAN puts lutetium's filled 4f level too high, so it may form the valence top here or mix into it, where a real crystal's doesn't.", "Coordinates of k are in the reciprocal axes of the conventional cell.", "The remaining notes are on the crystal's structure and ground state.", "The gap in r²SCAN is typically 20 to 30% too narrow, by our tests.", "With spin–orbit coupling a gap in r²SCAN is usually too narrow, so it needn't be nearer the real one than the gap without."], "structure": {"cell": {"a": 5.859, "b": 5.949, "c": 10.175, "beta": 125.07}, "sites": [["Sr", "4e", 0.26, 0.0401, 0.7501], ["Lu", "2a", 0, 0, 0], ["Bi", "2d", 0.5, 0, 0.5], ["O", "4e", 0.1695, 0.027, 0.2556], ["O", "4e", 0.2592, 0.7047, 0.045], ["O", "4e", 0.3442, 0.2144, 0.0464]], "relaxed_in": "r²SCAN", "starting_structure": "a calculated one from the Materials Project"}, "values": {"electron_mass_mₑ": 0.55, "electron_masses_by_direction_mₑ": {"along b": 0.5, "at 3° from the normal to the ab plane": 0.57, "at 3° from a": 0.59}, "electron_density_of_states_mass_mₑ": 0.62, "effective_density_of_conduction_states_at_300_K_per_cm3": 1.2e+19, "conduction_bottom_at": "Γ", "distance_to_the_next_conduction_band_eV": 0.02, "hole_mass_mₑ": 2.2, "hole_masses_by_direction_mₑ": {"along b": 1.8, "at 16° from c": 2.2, "at 16° from the normal to the bc plane": 2.7}, "hole_density_of_states_mass_mₑ": 3.9, "effective_density_of_valence_states_at_300_K_per_cm3": 1.9e+20, "valence_top_at": "zone-boundary point k = (0.5, 0, 0)", "distance_to_the_next_valence_band_eV": 0.0}, "ground_state": {"method": "r²SCAN", "program": "dft", "energy_above_hull_meV_per_atom": 0, "magnetic_order": "none"}, "run_times": {"this_property": ["r²SCAN single point with band energies, 6 runs (20 atoms, 36 k-points): from 10 s (bands at 28 k-points) to 25 s (bands at 320 k-points) on 16 vCPUs (AMD EPYC), summing to 2.0 min.", "BoltzTraP2, band interpolation and Boltzmann transport (20 atoms, 10 bands, 597 irreducible k-points): 37 s on 4 vCPUs (AMD EPYC).", "Together these used 34 vCPU-minutes."]}}